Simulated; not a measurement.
{"formula": "YMgZr2Ir4", "space_group": "R-3m", "property": "Bader charges", "method": {"name": "r²SCAN, with Bader's analysis of the density", "program": "our DFT code", "known_error": "In our tests on over 100 crystals, our DFT code's and VASP's mean charges of an element differed by 0.01 e in the median, and by about 0.3 e at most, in perchlorates, where our DFT code's match a calculation with all the electrons."}, "notes": ["Sites are numbered by element in the order of the structure's list, and are given only where an element's atoms differ by 0.05 e or more.", "A Bader charge is not an oxidation state: in a salt it's usually smaller, and in an alloy it also counts how the atoms share the space.", "Our own script averages the atoms' charges, and gives any maximum of the density on a bond between two like atoms of a non-metal or metalloid to those atoms.", "Electrons between the atoms, as in an electride, count as an atom's unless the density has a maximum there.", "The values leave out spin–orbit coupling.", "The remaining notes are on the crystal's structure and ground state.", "The magnetic orders were compared without spin–orbit coupling, which is strong on Ir, and can change which is lowest."], "caution": "The crystal's structure or ground state is in some doubt; see the notes after the results.", "values": {"mean_charges_e": {"Y": 1.68, "Mg": 1.62, "Zr": 1.78, "Ir": -1.72}, "charges_of_unlike_sites_e": {"Ir1": -1.75, "Ir2": -1.68}, "mean_basin_volumes_Å3": {"Y": 12.6, "Mg": 5.2, "Zr": 12.6, "Ir": 24.6}}, "structure": {"cell": {"a": 4.623, "c": 22.914}, "sites": [["Y", "3a", 0, 0, 0], ["Mg", "3b", 0, 0, 0.5], ["Zr", "6c", 0, 0, 0.2449], ["Ir", "6c", 0, 0, 0.1258], ["Ir", "6c", 0, 0, 0.3779]], "relaxed_in": "r²SCAN", "starting_structure": "a calculated one from the Alexandria database"}, "ground_state": {"method": "r²SCAN", "program": "our DFT code", "energy_above_hull_meV_per_atom": 79, "magnetic_order": "ferromagnetic"}, "notes_on_the_results": {"notes": ["The remaining notes are on the crystal's structure and ground state.", "DFT often gives a metal weak moments that the real one lacks, so this one's may not be real.", "Spin–orbit coupling takes the ground state's density of states at the Fermi level from 0.39 to 0.51 per eV per atom."]}, "run_times": {"this_property": ["Our DFT code, r²SCAN single point with Bader charges (8 atoms, 784 k-points, spin-polarised): 30 s on 16 vCPUs (Intel Xeon)."]}}